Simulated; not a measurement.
{"formula": "ScFeCo", "space_group": "Imma", "property": "magnetic ground state among collinear orders", "method": {"name": "r²SCAN", "program": "dft", "known_error": "On metals of V to Ni other than oxides and halides in our tests, it told rightly whether a magnet has a net moment or is an antiferromagnet in 82 of 96, made strong magnets' net moments 14% too large on average, and gave moments to 13 of 22 that have no magnetic order. Its competing phases and elements may have used any of our builds. Put on one zero, their energies agreed within 0.13 meV per atom in nine of ten, but about one magnetic run in fifty ended in another state."}, "notes": ["The moments are spins alone, and a site's is that within a sphere whose radius is about 0.4 of its atom's shortest bond.", "Moments that are too large can reverse the polarisation's sign, as they do in iron.", "In our tests r²SCAN made most magnetic metals' net moments too large, a few by over half. A weak moment can be several times too large, and even a large one may not be real."], "caution": "Some of these results are doubtful; see the notes after them.", "structure": {"cell": {"a": 5.02, "b": 4.999, "c": 6.807}, "sites": [["Sc", "4e", 0, 0.25, 0.6286], ["Fe", "4c", 0.25, 0.25, 0.25], ["Co", "4a", 0, 0, 0]], "relaxed_in": "r²SCAN", "starting_structure": "a calculated one from the Open Quantum Materials Database"}, "values": {"magnetic_order": "ferrimagnetic", "kind_of_order_is_decided_in_this_method": true, "net_moment_μB_per_formula_unit": 3.08, "magnetisation_T": 0.84, "site_moments_μB": {"Sc": -0.54, "Fe": 2.65, "Co": 1.65}, "spin_polarisation_at_fermi_level_percent": -32, "list_of_orders": [{"order": "parallel spins on Fe and Co with Sc opposed", "energy_meV_per_magnetic_atom": 0}, {"order": "spins opposed in 1/4 of the Co–Fe pairs at 2.46 Å and none of the Fe–Fe pairs at 2.51 Å (1.1 to 1.4 μB on Co)", "energy_meV_per_magnetic_atom": 183}, {"order": "spins opposed in 1/4 of the Co–Fe pairs at 2.46 Å and half of the Fe–Fe pairs at 2.51 Å (1.2 μB on Co)", "energy_meV_per_magnetic_atom": 229}]}, "ground_state": {"method": "r²SCAN", "program": "dft", "energy_above_hull_meV_per_atom": 0}, "notes_on_the_results": {"notes": ["By their coarse meshes of k-points, the list's energies can be several meV off.", "The polarisation is averaged over about 0.1 eV, and is negative since it favours the minority spin.", "This is the lowest state found from 14 collinear starts. The list's distances and energies, per Fe or Co atom, are from rougher runs with fewer k-points, on the structure relaxed from parallel spins. With the two compared states relaxed and with the full k-points, the best other state whose large spins aren't parallel lies 165 meV per Fe or Co atom higher. The list leaves out further states, from +253 up."]}}